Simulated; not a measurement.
{"property": "capture of carriers at a defect's level", "host": "α-Al₂O₃", "formula": "Al2O3", "space_group": "R-3c", "defect": "Cu on a site of Al", "symbol": "Cu_Al", "level": "(0/-1)", "series": ["Capture at the levels of Cu_Al in α-Al₂O₃", "Capture at the (0/-1) level of Cu_Al in α-Al₂O₃, alone and with a neighbouring defect", "Capture at the (0/-1) level of defects on a site of Al in α-Al₂O₃", "Capture at the (0/-1) level of Cu on a cation's site, in several hosts"], "method": "Every value is calculated by DFT, and not measured, in our plane-wave PAW DFT code. Each is under its method's name: the screened hybrid HSE06; DD-r²SCAN, which is r²SCAN with a share of 1/ε∞ = 0.322 of unscreened exact exchange; the middle-range hybrid HISS; or plain r²SCAN, whose gap is too narrow. The cell has 190 sites, on r²SCAN's lattice, with one mean-value k-point and smooth cutoffs centred on 510 eV (HSE06 and HISS) and 540 eV (DD-r²SCAN and r²SCAN). Each charge's start came from a search of many sites, shapes and spins in r²SCAN and HSE06. HSE06 relaxed those starts. To find two states that a downhill path joins, one charge's structure is then given the other charge and relaxed. Each method relaxed both states at those spins, and followed each along the line through the minima, with closed shells kept unpolarised. Lower electronic states were searched for at both minima's structures, and not at the other points. The points take a looser SCF tolerance than the default, which moved a test's energy by under 0.2 meV. Where the carrier leaves its orbital on the defect, the difference of the two curves is extended as a straight line. Levels have Kumagai and Oba's correction (Phys. Rev. B 89, 195205), and count from that method's own band edges. The ions beyond the cell are added, as a second vibration that a point charge displaces, to the relaxation energies, Huang–Rhys factors, light, barriers and cross-sections. Cross-sections follow Alkauskas, Yan and Van de Walle (Phys. Rev. B 90, 075202), on each method's anharmonic curves. All take HSE06's electron–phonon coupling with the bands within 26 meV of the edge, uncorrected for the cell's charge, and a point charge's Sommerfeld factor at HSE06's harmonic mean mass. That analysis is by our own code. There is no spin–orbit coupling, dispersion term, vibrational entropy or narrowing of the gap by vibrations.", "lab_check": {"result": "This kind missed most of the marks that were set before it was compared with measurements. Only its levels passed. The figures are HSE06's, mostly for Si, Ge and GaN, and no gate oxide or silicon nitride was checked.", "levels": "Passed in HSE06 and DD-r²SCAN, and missed in the other two. 55 of 57 were found, and missed by 0.13 eV on average (10% of the gap), and by up to 0.67. DD-r²SCAN's missed by 0.13, HISS's by 0.18 and r²SCAN's by 0.28. Differences within a host missed by 0.14 eV, which is 90% of their mean size, though those over 0.2 eV had the right sign in 93% of pairs. The only three in oxides (Ga₂O₃ and ZnO) were all about 0.4 eV too shallow (34 to 71% of their depth). HSE06's gaps of GaN and AlN are 8% too narrow, and the other hybrids' 5 to 16% too wide. Oxides' gaps may be further off.", "relaxation_energies": "Missed. 20 were too large by 0.17 eV on average (53% of the measured mean), as an offset and not a factor, and the other hybrids' were larger still. In GaN about 0.07 eV of that comes from how the measured ones are defined. Changes within a host were good to 28%, and those over 0.1 eV had the right sign in 96% of pairs. Ten phonon energies were 37% too low, largely as they leave out the ions beyond the cell.", "light": "Missed. All 16 energies were too low, by 0.45 eV on average (17%; DD-r²SCAN's missed by 12% and HISS's by 11%) and by up to 1.3 in ZnO, though changes over 0.2 eV within a host all had the right sign. Ten widths in GaN were within 11% on average, but their order was unreliable.", "cross_sections": "Missed badly. 30 of 44 got a value. The 16 that release under three times their relaxation energy were off by a median factor of 10, and by up to 10⁵. The other 14 were off by a median factor of about 6,000, and by up to 10¹⁰ or more, nearly all too low, as were all 7 at attractive centres.", "barriers": "Missed. The cross-sections' own had a value for only 11, which missed by 0.02 eV on average, or as much as their size. Of the 16 classical barriers on the curves, 8 were under 0.1 eV, and the rest were 0.12 to 2.3 eV. So a high barrier or a small cross-section here doesn't show that the real capture is slow."}, "known_error": "A random sample, of 69 levels of 25 defects, was repeated in HSE06 in a cell about twice as large, at one k-point. In gaps over 2 eV the levels moved by 0.3% of the gap on average, the relaxation energies by 1.5% of their mean and the barriers by 5% of theirs. In narrower gaps those were 1.3%, 7% and 27%, the last mostly in a few cases. Cross-sections typically moved under twofold, but at worst by over 10⁵ (in Ge). By the later, fuller set of those repeats, about one in nine distances between the minima, and one in seven Huang–Rhys factors, moved by 10% or more. Searching 26 crossings in all coordinates changed their barriers by about 20% of their mean, and lowered 5 by over 0.1 eV. In a small cell, VASP's HSE06 repeated 172 sums of the two relaxation energies to 0.3% of their mean in the wider gaps, and to 0.5% in the narrower. In one more it ended in another electronic state, and was 55% higher. A barrier that rests on an extended curve is rough. Searching 47 defects again, with three times the random moves, found a state that was over 0.1 eV lower at 5 of their 154 stable charges (3%), all in oxides.", "definitions": "Q is the mass-weighted distance along the straight line from the higher charge's minimum (x = 0) to the lower's (x = 1). A charge's relaxation energy is its energy at the other's structure above its own minimum. Its phonon energy is from the cell's curvature along Q about that minimum, and its Huang–Rhys factor counts the phonons in its relaxation. A barrier on the curves is the least classical energy at which the two states meet, with the carrier at its band's edge. Tunnelling or a crossing off the line can make a real activation energy far lower, and a repulsive centre's field adds to it. Marcus's is (released − λ)²/4λ, for the mean relaxation energy λ, where the two are within twofold. A capture is inverted if it releases more than the final charge's relaxation energy. Light's energies are vertical ones, between the level and that band's edge. They're given where they lie in the gap and both charges keep the carrier on the defect, and don't show that it glows. A width is at half height, for a Gaussian. It takes one vibration along the line for all those in the cell, and so is narrower than they would give wherever soft and stiff ones both take part. A cross-section is for direct capture by many phonons alone, into one final structure, and is the coefficient over √(3kT/m), with the density-of-states mass. It leaves out capture through excited or hydrogen-like states, other vibrations, Auger capture and light, so a real one can be far larger. The carrier is taken to be in its band, though many oxides trap holes by themselves. A host's atom between the sites, with an empty site beside it, has sometimes just swung aside by about 1 Å, with its bonds whole. A small v is a vacancy.", "notes_with_values_in_HSE06_unless_they_name_another_method": ["Some of these results are doubtful; see the notes after them."], "band_gap_eV": {"HSE06": 8.11, "DD-r²SCAN": 10.15, "HISS": 9.45, "r²SCAN": 7.15}, "level_above_valence_band_eV": {"HSE06": 2.57, "DD-r²SCAN": 3.37, "HISS": 2.8, "r²SCAN": 2.36}, "distance_between_the_minima_u½Å": {"HSE06": 1.41, "DD-r²SCAN": 1.49, "HISS": 1.49, "r²SCAN": 1.37}, "longest_move_of_an_atom_Å": {"HSE06": 0.11, "DD-r²SCAN": 0.12, "HISS": 0.11, "r²SCAN": 0.1}, "part_of_each_relaxation_energy_from_ions_beyond_the_cell_eV": 0.39, "states": [{"charge": 0, "net_spin_μB": 2, "structure_in_HSE06": "One Cu lies on a 6-fold site of Al, with 6 O at 1.93 to 2.00 Å.", "relaxation_energy_eV": {"HSE06": 1.11, "DD-r²SCAN": 1.25, "HISS": 1.22, "r²SCAN": 1.02}, "phonon_energy_meV": {"HSE06": 57, "DD-r²SCAN": 59, "HISS": 58, "r²SCAN": 55}, "Huang_Rhys_factor": {"HSE06": 16.0, "DD-r²SCAN": 18.0, "HISS": 18.0, "r²SCAN": 15.0}}, {"charge": -1, "net_spin_μB": 1, "structure_in_HSE06": "One Cu lies on a 6-fold site of Al, with 6 O at 1.91 to 2.16 Å.", "relaxation_energy_eV": {"HSE06": 1.19, "DD-r²SCAN": 1.33, "HISS": 1.26, "r²SCAN": 1.1}, "phonon_energy_meV": {"HSE06": 56, "DD-r²SCAN": 58, "HISS": 57, "r²SCAN": 55}, "Huang_Rhys_factor": {"HSE06": 18.0, "DD-r²SCAN": 20.0, "HISS": 19.0, "r²SCAN": 16.0}}], "electron_capture": {"reaction": "Cu_Al(0) + e⁻ → Cu_Al(-1)", "centre": "neutral", "energy_released_eV": {"HSE06": 5.54, "DD-r²SCAN": 6.78, "HISS": 6.64, "r²SCAN": 4.79}, "barrier_rests_on_an_extended_curve_in": "HSE06, DD-r²SCAN, HISS and r²SCAN", "barrier_on_the_curves_eV": {"HSE06": "over 2.5", "DD-r²SCAN": "over 2.5", "HISS": "over 2.5", "r²SCAN": "over 2.5"}, "Marcus's_barrier_eV": {"HSE06": "over 2.5", "DD-r²SCAN": "over 2.5", "HISS": "over 2.5", "r²SCAN": "over 2.5"}, "emitted_light_eV": {"HSE06": 4.36, "DD-r²SCAN": 5.45, "HISS": 5.38, "r²SCAN": 3.69}, "its_width_at_0_K_eV": {"HSE06": 0.71, "DD-r²SCAN": 0.75, "r²SCAN": 0.69}, "absorbed_light_that_frees_the_carrier_eV": {"HSE06": 6.65, "DD-r²SCAN": 8.03, "HISS": 7.86, "r²SCAN": 5.81}, "doubts_on_the_cross_section": "In HSE06 the capture releases over three times its relaxation energy, where one vibration gives far too little, and other routes usually take over. The coupling along the line is very weak, as it is where symmetry forbids it, so other vibrations, or a band just past the edge, may carry the capture.", "direct_multiphonon_cross_section_at_300_K_cm²": {"HSE06": "under 1e-24", "DD-r²SCAN": "under 1e-24", "HISS": "under 1e-24", "r²SCAN": "under 1e-24"}, "in_HSE06": {"coupling_eV_per_u½Å": 0.0003, "coupling_taken_at": "Cu_Al(-1)", "Sommerfeld_factor_at_300_K": 1.0}}, "hole_capture": {"reaction": "Cu_Al(-1) + h⁺ → Cu_Al(0)", "centre": "attractive", "energy_released_eV": {"HSE06": 2.57, "DD-r²SCAN": 3.37, "HISS": 2.8, "r²SCAN": 2.36}, "Marcus's_barrier_eV": {"HSE06": 0.44, "DD-r²SCAN": 0.84, "HISS": 0.49, "r²SCAN": 0.4}, "emitted_light_eV": {"HSE06": 1.46, "DD-r²SCAN": 2.12, "HISS": 1.58, "r²SCAN": 1.34}, "its_width_at_0_K_eV": {"HSE06": 0.66, "DD-r²SCAN": 0.7, "HISS": 0.68, "r²SCAN": 0.63}, "absorbed_light_that_frees_the_carrier_eV": {"HSE06": 3.76, "DD-r²SCAN": 4.7, "HISS": 4.07, "r²SCAN": 3.46}, "doubts_on_the_cross_section": "The coupling along the line is very weak, as it is where symmetry forbids it, so other vibrations, or a band just past the edge, may carry the capture. The coupling is that of one of several orbitals of nearly the same energy, so the carrier's own may differ. An attractive centre often captures much faster through its hydrogen-like states.", "direct_multiphonon_cross_section_at_300_K_cm²": {"HSE06": 1.8e-20, "DD-r²SCAN": 2e-23, "HISS": 8.1e-21, "r²SCAN": 3.7e-20}, "its_range_among_the_hybrids_in_decades": 3.0, "in_HSE06": {"coupling_eV_per_u½Å": 0.0011, "coupling_taken_at": "Cu_Al(0)", "Sommerfeld_factor_at_300_K": 15.0, "coefficient_at_300_K_cm³_per_s": 1.4e-13, "cross_section_cm²": {"150 K": 2e-20, "450 K": 2.9e-20}, "its_activation_energy_near_300_K_eV": 0.02}}, "agreement_between_methods": {"the_level_lies": {"in the gap's lower half": "HSE06, DD-r²SCAN, HISS and r²SCAN"}, "the_lower_barrier_on_the_curves_is": {"the hole's": "HSE06, DD-r²SCAN, HISS and r²SCAN"}, "the_electron's_capture_is": {"inverted": "HSE06, DD-r²SCAN, HISS and r²SCAN"}, "the_hole's_capture_is": {"inverted": "HSE06, DD-r²SCAN, HISS and r²SCAN"}, "range_of_λ_among_the_hybrids_as_percent_of_its_mean": 12}, "atoms_in_HSE06": {"orbital_that_takes_the_carrier": "By Löwdin's projections at x = 0.5 and one k-point, which can make like atoms differ, it has 50% on Cu1 (mostly d), 11% on O1 (mostly p), 11% on O2 (mostly p), 11% on O4 (mostly p) and 10% on O5 (mostly p), and 0% on the half of the atoms that is furthest from the defect.", "bonds_and_near_distances_that_change_most_Å_from_0_to_-1": ["O4–Cu1 2.000 → 2.164", "O5–Cu1 2.000 → 2.160", "Al3–O1 1.943 → 1.867", "Al4–O2 1.943 → 1.875", "O7–Al1 1.969 → 2.030", "O4–Al2 1.859 → 1.801"], "columns": "atom | place at x = 0, in Å from the defect's middle | move to x = 1, in Å | moments at x = 0 and 1, in μB | Bader charges likewise", "nearest_atoms": ["Cu1 | 0.00 0.00 0.00 | -0.01 -0.01 0.10 | 1.09 0.78 | 1.52 1.29", "O1 | 0.96 -1.43 0.87 | 0.07 -0.07 0.03 | 0.13 0.02 | -1.55 -1.65", "O2 | -1.72 -0.12 0.87 | -0.10 -0.01 0.03 | 0.13 0.02 | -1.55 -1.65", "O3 | 0.76 1.54 0.87 | 0.00 0.02 0.02 | 0.13 0.07 | -1.55 -1.61", "O4 | 1.48 -0.02 -1.34 | 0.06 0.00 -0.07 | 0.13 0.01 | -1.56 -1.67", "O5 | -0.73 1.29 -1.34 | -0.01 0.05 -0.07 | 0.13 0.02 | -1.56 -1.67", "O6 | -0.76 -1.28 -1.34 | 0.01 0.00 0.02 | 0.13 0.06 | -1.56 -1.64", "Al1 | 2.38 -1.38 -0.45 | -0.02 0.03 -0.01 | 0.00 0.00 | 2.59 2.59", "Al2 | 2.39 1.39 -2.15 | 0.01 -0.01 -0.01 | 0.01 0.00 | 2.59 2.59", "Al3 | 2.38 -1.38 2.19 | 0.00 -0.03 -0.01 | 0.00 0.00 | 2.59 2.59", "Al4 | -2.38 -1.37 2.19 | -0.01 0.01 -0.01 | 0.00 0.00 | 2.59 2.59", "O7 | 3.12 -2.64 0.86 | 0.04 -0.02 0.00 | 0.01 0.00 | -1.72 -1.72"]}, "curves_in_HSE06": {"columns": "x | Q in u½Å | the cell's energy in eV above its own minimum, of Cu_Al(0) | of Cu_Al(-1). Brackets mark a point that the curve leaves out, as one charge's electrons are changing their state there or before it, and a dash one that wasn't obtained.", "points": ["-1.69 | -2.40 | 2.623 | –", "-1.27 | -1.80 | 1.418 | –", "-0.86 | -1.21 | 0.615 | –", "-0.43 | -0.61 | 0.150 | (1.499)", "0.00 | 0.00 | 0.000 | 0.792", "0.25 | 0.35 | 0.047 | 0.440", "0.50 | 0.71 | 0.186 | 0.193", "0.75 | 1.06 | 0.411 | 0.048", "1.00 | 1.41 | 0.716 | 0.000", "1.43 | 2.02 | 1.412 | 0.136", "1.90 | 2.69 | 2.411 | 0.594", "2.39 | 3.38 | (3.613) | 1.394", "2.91 | 4.11 | – | 2.594"]}, "host_crystal": {"primitive_cell_Å": ["-4.7596 0.0000 0.0000", "2.3798 -4.1219 0.0000", "-2.3798 1.3740 4.3321"], "supercell_matrix": [[-2, -3, -1], [0, 2, -1], [3, 0, -1]], "nearest_image_Å": 12.7, "means_over_directions_in_r²SCAN": {"optical_permittivity": 3.1, "static_permittivity": 10.1, "mean_longitudinal_optical_phonon_meV": 108}, "masses_of_one_band_and_valley_in_HSE06": {"electron": {"density_of_states": 0.38, "harmonic_mean": 0.38}, "hole": {"density_of_states": 2.1, "harmonic_mean": 0.9}}}, "notes_on_the_results": {"notes_with_values_in_HSE06_unless_they_name_another_method": ["In HISS the carrier changes its orbital on the defect between the minima. The curves keep to one orbital, so barriers beyond that change are less sure."]}, "run_times": ["HSE06 relaxation and search for lower electronic states in our DFT code, 3 runs (190 atoms): 25 to 28 s each on one H100.", "HSE06 in our DFT code: both charges' relaxations, the points of both curves, and the searches for lower electronic states (190 atoms): 191 s on one H100.", "HSE06 relaxation of the perfect supercell, and band edges in the primitive cell, in our DFT code (190 atoms): 22 s on one H200.", "HSE06 electron–phonon couplings with the band edges in our DFT code (190 atoms): 152 s on one H100.", "DD-r²SCAN in our DFT code: both charges' relaxations, the points of both curves, and the searches for lower electronic states (190 atoms): 317 s on one H100.", "DD-r²SCAN relaxation of the perfect supercell, and band edges in the primitive cell, in our DFT code (190 atoms): 14 s on one H200.", "HISS in our DFT code: both charges' relaxations, the points of both curves, and the searches for lower electronic states (190 atoms): 238 s on one H100.", "HISS relaxation of the perfect supercell, and band edges in the primitive cell, in our DFT code (190 atoms): 28 s on one H200.", "r²SCAN in our DFT code: both charges' relaxations, the points of both curves, and the searches for lower electronic states (190 atoms): 813 s on 32 vCPUs (Intel Xeon 6975P-C).", "r²SCAN relaxation of the perfect supercell, and band edges in the primitive cell, in our DFT code (190 atoms): 12 s on 32 vCPUs (AMD EPYC)."]}